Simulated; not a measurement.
{"formula": "ZnAs2O4", "space_group": "P2_1/c", "property": "Seebeck coefficient against doping and temperature", "of": {"carriers": "electrons"}, "method": {"name": "Boltzmann equation at a constant relaxation time, on HSE06's bands with spin–orbit coupling, as our own script fitted them to its levels and r²SCAN's", "program": "The DFT code and BoltzTraP2 26.3.1", "known_error": "In our only tests with gaps over 1 eV in r²SCAN, on three oxides and TiCoSb, whose gaps reach 2.2 eV, it fell short of all 14 measured coefficients, typically by a third. Our checks add no k-points between the lines that a note describes, so a value can occasionally be off by several times what they show, above all where many bands cross near an edge, as in a supercell."}, "notes": ["Each mass is that of one parabolic band with as many electrons and the same conductivity or Seebeck coefficient.", "While one sign of carrier conducts, the coefficient depends on how the relaxation time changes with energy, and not on its length. The second set of values has scattering in proportion to the density of states, which in doped crystals missed measurements by more, nearly always falling short, and sometimes had the wrong sign.", "The highest power factor is sought among the dopings of 10¹⁷ to 10²¹ per cm³ that give the coefficient the carriers' own sign, and leave the Fermi level within 0.5 eV of the gap.", "Doping only moves the Fermi level in the static crystal's bands, which is crude at 10²¹ per cm³. Phonon drag and polarons are left out, and whether the crystal can be so doped or so heated isn't calculated.", "The remaining notes are on the crystal's structure and ground state.", "The gap in r²SCAN+rVV10 is typically 20 to 30% too narrow, by our tests."], "caution": "Some of these results are doubtful; see the notes after them.", "values": {"net_doping_per_cm3": [1e+18, 1e+19, 1e+20, 1e+21], "seebeck_coefficient_microvolt_per_K": {"300 K": [-600, -402, -207, -59], "600 K": [-677, -479, -283, -112], "900 K": [-728, -530, -333, -152]}, "seebeck_coefficient_with_scattering_by_density_of_states_microvolt_per_K": {"300 K": [-574, -376, -186, -19], "600 K": [-642, -444, -247, -66], "900 K": [-684, -486, -288, -103]}, "seebeck_coefficient_by_axis_microvolt_per_K": {"best conducting": {"300 K": [-597, -399, -203, -73], "600 K": [-662, -464, -266, -131], "900 K": [-752, -553, -356, -172]}, "second": {"300 K": [-609, -411, -217, -43], "600 K": [-697, -499, -303, -90], "900 K": [-705, -507, -309, -124]}, "third": {"300 K": [-526, -327, -132, null], "600 K": [-600, -402, -206, null], "900 K": [-655, -457, -261, null]}}, "conductivity_over_relaxation_time_1e18_per_ohm_m_s": {"300 K": [0.03, 0.3, 2.9, 23], "600 K": [0.026, 0.26, 2.6, 23], "900 K": [0.024, 0.24, 2.3, 21]}, "conductivity_over_relaxation_time_by_axis_1e18_per_ohm_m_s": {"best conducting": {"300 K": [0.05, 0.49, 4.8, 37], "600 K": [0.041, 0.41, 4.0, 37], "900 K": [0.037, 0.37, 3.7, 36]}, "second": {"300 K": [0.037, 0.37, 3.7, 33], "600 K": [0.037, 0.37, 3.7, 30], "900 K": [0.033, 0.33, 3.3, 26]}, "third": {"300 K": [0.0028, 0.027, 0.21, null], "600 K": [0.0013, 0.013, 0.12, null], "900 K": [0.00084, 0.0083, 0.078, null]}}, "fermi_level_above_the_conduction_band_bottom_eV": {"300 K": [-0.12, -0.06, 0.01, 0.15], "600 K": [-0.29, -0.17, -0.05, 0.13], "900 K": [-0.48, -0.31, -0.12, 0.1]}, "conductivity_mass_in_electron_masses": {"300 K": [0.94, 0.95, 0.97, 1.2], "600 K": [1.1, 1.1, 1.1, 1.2], "900 K": [1.2, 1.2, 1.2, 1.3]}, "seebeck_mass_in_electron_masses": {"300 K": [2.3, 2.3, 2.2, 2.0], "600 K": [2.1, 2.1, 2.1, 2.1], "900 K": [2.1, 2.1, 2.1, 2.1]}, "highest_power_factor_over_relaxation_time_1e10_W_per_m_K2_s": {"300 K": 13, "600 K": 29, "900 K": 48}, "doping_at_that_power_factor_per_cm3": {"300 K": 2e+20, "600 K": 6e+20, "900 K": 1e+21}, "seebeck_coefficient_at_that_power_factor_microvolt_per_K": {"300 K": -167, "600 K": -148, "900 K": -154}, "gap_of_these_bands_eV": 4.83}, "structure": {"cell": {"a": 4.531, "b": 4.989, "c": 17.469, "beta": 91.07}, "sites": [["Zn", "4e", 0.2452, 0.0122, 0.2487], ["As", "4e", 0.0094, 0.7267, 0.0906], ["As", "4e", 0.4926, 0.7175, 0.9068], ["O", "4e", 0.0093, 0.2346, 0.8091], ["O", "4e", 0.1097, 0.6204, 0.9117], ["O", "4e", 0.3915, 0.6295, 0.0836], ["O", "4e", 0.496, 0.2372, 0.6936]], "relaxed_in": "r²SCAN+rVV10", "starting_structure": "a measured one from the Crystallography Open Database"}, "ground_state": {"method": "r²SCAN+rVV10", "program": "dft", "energy_above_hull_meV_per_atom": 0, "magnetic_order": "none"}, "notes_on_the_results": {"notes": ["The bands are r²SCAN's, corrected by a fit to HSE06's own levels at 36 k-points. Near the edges the fit misses a point that is left out of it by about 6 meV, on average.", "The bands have a gap of 4.83 eV, against a gap of 3.98 eV in r²SCAN with spin–orbit coupling.", "The sums count the calculated bands' states within 1.2 eV of the band edges, with BoltzTraP2's limit on the Fermi function's argument (fd._FD_XMAX) set to 60. For the second set, our script finds the mean squared velocity at each energy in bins of 0.005 meV, on up to eight randomly shifted k-meshes.", "BoltzTraP2 interpolated the bands from 2,715 k-points that symmetry leaves distinct, and misses further points near the edges by about 1 meV. The crystal's lattice planes lie up to 17.5 Å apart, so each k-point near a band edge was put on a line of 16 across the zone, at right angles to those planes. As a check, the sums were repeated with lines of half as many, and with a Fourier series that is smoother from one line to the next, each time with other random shifts. That changes the given tables of Seebeck coefficients and conductivities by 1% or less, with a coefficient's size taken as at least 86 μV/K and at most 500. The values along an axis are null wherever it conducts under 2% as well as the best, since the fit's errors of a few meV can exceed the bands' own dispersion along it.", "The values without an axis are for grains of all orientations side by side. In so low a symmetry the axes are the conductivity's principal ones, which are found anew at each doping and temperature. It can conduct under 5% as well along the third as it does at best, so the coefficient there is of little use.", "The remaining notes are on the crystal's structure and ground state.", "An estimate puts this formula's other structure higher. It rests on a stored DFT result in the DFT code's r²SCAN+D4, shifted by a fit to the scale of the DFT code's r²SCAN+rVV10. Only the shift depends on a structure that a learned potential relaxed."]}, "run_times": {"this_property": ["r²SCAN single point, 2 runs (28 atoms): 12 s (24 k-points) and 58 s (96 k-points) on 4 vCPUs (Intel Xeon).", "r²SCAN single point with band energies, 3 runs (28 atoms, 24 k-points): from 66 s (bands at 51 k-points) to 98 s (bands at 32 k-points) on 4 vCPUs, summing to 4.0 min.", "r²SCAN+SOC single point with band energies, 12 runs (28 atoms, 24 k-points): from 23 s (bands at 6 k-points) to 69 s (bands at 57 k-points) on 16 vCPUs (AMD EPYC), summing to 10 min.", "Gaussian-process model of a hybrid's correction to the bands, 3 runs: 2 to 5 s each on 4 vCPUs (AMD EPYC), summing to 10 s.", "HSE06+SOC single point with band energies, 5 runs (28 atoms, 12 k-points, bands at 6 k-points, light settings): 92 s to 1.9 min each on 32 vCPUs (AMD EPYC), summing to 8.4 min.", "r²SCAN+SOC single point with band energies, 39 runs (28 atoms, 24 k-points): from 56 s (bands at 58 k-points) to 6.5 min (bands at 59 k-points) on 16 vCPUs (Intel Xeon), summing to 74 min.", "BoltzTraP2, band interpolation and Boltzmann transport (28 atoms, 18 bands, 2,715 irreducible k-points): 2.4 min on 16 vCPUs (AMD EPYC).", "BoltzTraP2, band interpolation and Boltzmann transport, 2 runs (28 atoms, 18 bands): 34 s (1,375 irreducible k-points) and 96 s (2,715 irreducible k-points) on 4 vCPUs.", "Together these used 28 vCPU-hours."]}}